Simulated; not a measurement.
{"formula": "Zr5Si3N", "space_group": "P6_3/mcm", "property": "surface energy and work function", "of": {"face": "(0 0 0 1)", "terminations": ["Zr2N, with Zr3Si3 at 1.40 Å beneath it as cut", "Zr3Si3, with Zr2N at 1.40 Å beneath it as cut"]}, "method": {"name": "r²SCAN on a slab", "program": "dft", "known_error": "In our r²SCAN tests, work functions were 0.2 eV too low on average and up to 0.7 (37 faces of 16 crystals), and five elements' mean surface energies within 21% of measurement; compounds' are untested."}, "notes": ["The surface stress is rough: in our test on one face of a metal, it went from 0.8 to 1.9 N/m with the mesh and the thickness.", "The cut breaks 25.8 Zr–Zr (2.81 to 3.41 Å), 22.1 Zr–Si (2.79 to 3.12 Å) and 5.5 Zr–N (2.32 Å) bonds per nm², for the two new faces together.", "The slab's two sides differ, so its energy and stress are their means, and any pair of numbers is in the order of the terminations.", "The slab is bare and stoichiometric. A learned potential (PET-OMat) chose its cut and starting positions, from which r²SCAN relaxed it, with its middle held. A reconstruction may have been missed, and no other thickness was tried."], "values": {"mean_surface_energy_J_per_m2": 2.04, "work_function_eV": [2.56, 4.12], "mean_tensile_surface_stress_averaged_over_directions_N_per_m": 1.0, "outer_atoms_move_out_from_slab_middle_A": [{"Zr": -0.01, "N": -0.29}, {"Zr": -0.22, "Si": -0.03}]}, "structure": {"cell": {"a": 7.92, "c": 5.613}, "sites": [["Zr", "4d", "1/3", "2/3", 0], ["Zr", "6g", 0.2335, 0, 0.25], ["Si", "6g", 0.5945, 0, 0.25], ["N", "2b", 0, 0, 0]], "relaxed_in": "r²SCAN", "starting_structure": "a calculated one from the Materials Project", "slab": {"atoms": 36, "thickness_A": 11.2, "surface_cell": {"a": 7.92, "b": 7.92, "gamma": 120.0}}}, "ground_state": {"method": "r²SCAN", "program": "dft", "energy_above_hull_meV_per_atom": 0, "magnetic_order": "none"}, "notes_on_the_results": {"notes": ["Another cut of this face gives 2.0 J/m²."]}, "run_times": {"this_property": ["The learned potential PET-OMat, first guess at the structure, which DFT may not use (18 atoms): 7 s on 4 vCPUs (AMD EPYC).", "The learned potential PET-OMat, screening and relaxations of candidate slabs, 3 runs (at most 112 atoms): from 70 s (1 face) to 3.1 min (12 faces) on 16 vCPUs, summing to 5.4 min.", "r²SCAN relaxation in a fixed cell (90 atoms, 12 k-points, cell with vacuum, 7 steps): 6 s on one H100 GPU.", "r²SCAN single point, 2 runs: 84 s (18 atoms, 696 k-points) and 1.9 min (90 atoms, 24 k-points, cell with vacuum) on 16 vCPUs (AMD EPYC).", "r²SCAN single point, 2 runs: 1.9 min (36 atoms, 336 k-points) and 3.9 min (18 atoms, 700 k-points) on 4 vCPUs (Intel Xeon).", "r²SCAN relaxation in a fixed cell, 3 runs (cell with vacuum): from 24 s (36 atoms, 35 k-points, 5 steps) to 2.5 min (72 atoms, 15 k-points, 8 steps) on 16 vCPUs (AMD EPYC), summing to 3.3 min.", "r²SCAN single point, 4 runs: from 10 s (18 atoms, 588 k-points) to 1.7 min (72 atoms, 28 k-points, cell with vacuum) on 16 vCPUs (AMD EPYC), summing to 2.6 min.", "Together these used 4.3 vCPU-hours and 6 s of an H100.", "These runs were for 4 cuts of its faces together."]}}